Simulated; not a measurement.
{"formula": "GeSe", "space_group": "Pnma", "property": "point defect", "of": {"defect": "Ga on Ge's site"}, "method": {"name": "r²SCAN+rVV10 supercell at one k-point, searched from several starting structures in PBEsol, corrected for its size, and set against HSE06's band edges, with the energies of the states that are stable or nearly so from a larger supercell of 96 atoms", "program": "VASP 6.6.1, with our DFT code for the band edges and the permittivity, and pydefect 0.10.1 for the correction", "known_error": "Twenty donors' levels were 0.15 eV from measured ones on average, but the seven deeper than 0.1 eV were 0.4 off and the worst 1.4; formation energies were 0.5 eV off for Schottky and Frenkel pairs, nearly all in halides, and a like calculation of neutral oxygen vacancies was 0.8 eV off; those tests had no larger supercell."}, "notes": ["Charges from +1 to −1 were calculated, in a supercell of 48 atoms whose images lie 9.9 Å apart. There, at one mean-value k-point, away from Γ, VASP relaxed eleven defect structures with PBEsol, and then, with r²SCAN+rVV10, the best at each charge that the defect held. A relaxation stops, often at its first step in the second functional, once it is predicted to gain under 4 meV more in the first or 8 meV in the second, and that gain is counted. One that runs out of steps may have up to 50 meV left. The size correction (after Kumagai and Oba) uses a static permittivity of 17 to 22 by axis.", "The remaining notes are on the crystal's structure and ground state.", "A real form can lie above another if it is made at high pressure or temperature. DFT can also misrank two forms, as r²SCAN puts rutile above anatase, and hcp Co above bcc."], "caution": "Some of these results are doubtful; see the notes after them.", "structure": {"cell": {"a": 10.957, "b": 3.798, "c": 4.547}, "sites": [["Ge", "4c", 0.1242, 0.25, 0.1164], ["Se", "4c", 0.3518, 0.25, 0.9896]], "relaxed_in": "r²SCAN+rVV10", "starting_structure": "a measured one from the Crystallography Open Database"}, "values": {"host_band_gap_eV": 1.36, "stable_charges": [1, 0, -1], "transition_levels": [{"charges": "+1/0", "above_valence_band_eV": 0.29, "below_conduction_band_eV": 1.07}, {"charges": "0/-1", "above_valence_band_eV": 0.42, "below_conduction_band_eV": 0.94}], "formation_energy_with_fermi_level_at_valence_band_top_eV": {"+1": 0.84, "0": 1.13, "-1": 1.55}, "formation_energy_with_fermi_level_in_mid_gap_eV": 0.87, "growth_for_these_energies": {"favours_the_defect": "most", "chemical_potentials_from_elements_at_0_K_eV": {"Ga": -1.06, "Ge": 0.0}, "in_equilibrium_with": ["the phases into which the crystal would decompose, in its place", "elemental Ge", "solid Ga₂Se₃ from the Materials Project"]}, "unpaired_electrons": {"+1": 0, "0": 1, "-1": 0}, "capture_of_a_carrier": {"charge_before": 0, "captures": "electron", "zero_phonon_line_eV": 0.94, "relaxation_energy_eV": 0.32, "mean_phonon_energy_meV": 21, "huang_rhys_factor": 15.3, "classical_barrier_to_nonradiative_capture_eV": 0.29, "emission_peak_if_radiative_eV": 0.61, "emission_width_at_300_K_eV": 0.31}}, "ground_state": {"method": "r²SCAN+rVV10", "program": "our DFT code", "energy_above_hull_meV_per_atom": 29, "magnetic_order": "none"}, "notes_on_the_results": {"notes": ["Aligned by the mean electrostatic potential, HSE06's valence-band top lies 0.13 eV below r²SCAN+rVV10's, and its conduction-band bottom 0.20 eV above r²SCAN+rVV10's, whose gap is 1.02 eV with the supercell's settings. Unless it is said below, a deep level stays put while those edges move, so its depth changes by that edge's shift.", "With r²SCAN+rVV10, VASP also relaxed the states that are stable or nearly so in a larger supercell, of 96 atoms whose images lie 14.2 Å apart, and corrected them likewise. That changed their energies by +0.04 eV at +1, +0.03 eV at 0 and +0.01 eV at −1. The results include those changes, while the structures, the relaxation that follows a capture and any other state's energy are the first cell's. Counting from the valence-band top, the first cell alone gave (+1/0) at 0.30 eV; (0/−1) at 0.45 eV.", "At a charge of −1, it has 3 Se at 2.67 to 2.71 Å and 2 Ge at 3.03 Å, where Ge had 3 Se at 2.56 Å, and lies 0.4 Å off the site. At a charge of 0, with one unpaired electron and 35% of the atoms' spin on one Ga, it has 3 Se at 2.52 Å, where Ge had 3 Se at 2.56 Å. At a charge of +1, it has 3 Se at 2.33 Å, where Ge had 3 Se at 2.56 Å, and lies 0.9 Å off the site.", "These energies put the crystal 13 meV per atom above its competing phases of other formulas, which is within the functional's error, so it is taken as level with them, which narrows the chemical potentials' range or fixes them.", "At a charge of 0 the defect can capture an electron from the conduction-band bottom, which frees 0.94 eV. The atoms then move, by 5.0 amu^½ Å in mass-weighted distance, and give 0.32 eV to phonons, so the emission peaks at 0.61 eV. Of that relaxation, 0.05 eV is the correction for the cell's size, mostly for the ions' polarisation beyond it. The motion and its forces are only those within the cell. By the forces that set off that motion, the phonons' mean energy is 21 meV, and so the Huang–Rhys factor is 15. That makes the band 0.19 eV wide at half its height in the cold, and 0.31 eV at 300 K. The two states' parabolas cross 0.29 eV up, which is the classical barrier to capture without light. Any error in HSE06's gap passes into these energies. Stiff modes rule the phonons' mean energy, so the Huang–Rhys factor is a lower bound. In our tests in GaN, this method's emission peaks were 0.15 to 0.9 eV too low.", "The charge 0 is stable by only 0.06 eV, which is within this method's error, so it may not be stable at all. Only the nearest neighbours are listed, so longer bonds may be left out.", "The remaining notes are on the crystal's structure and ground state.", "The crystal lies 29 meV per atom above another structure of this formula, one from Alexandria in space group R-3m.", "At its size, the gap in r²SCAN+rVV10 is typically 20 to 40% too narrow, by our tests, and can be under half the real one."]}, "run_times": {"this_property": ["Our DFT code, r²SCAN single point, 2 runs (8 atoms): 8 s (60 k-points) and 13 s (210 k-points) on 4 vCPUs (AMD EPYC).", "Our DFT code, r²SCAN single point with band energies, 3 runs (8 atoms): from 5 s (120 k-points, bands at 4 k-points) to 14 s (60 k-points, bands at 84 k-points) on 4 vCPUs (AMD EPYC), summing to 28 s.", "Our DFT code, HSE06 single point with band energies (8 atoms, 108 k-points, bands at 6 k-points): 1.9 min on 16 vCPUs (AMD EPYC).", "Our DFT code, r²SCAN DFPT Γ-point phonons, permittivity and Born charges with their ground state (8 atoms, 120 k-points, 576-point k-mesh for the density and further k-points of its own for the field's response): 93 s on 16 vCPUs (AMD EPYC).", "pydefect, finite-size charge corrections, 14 runs: 2 to 3 s each on 4 vCPUs, summing to 35 s.", "Its runs, timed or not, include those on the perfect crystal, and any on an element, but not those behind its hull of competing phases."]}}